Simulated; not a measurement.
{"formula": "V2O5", "space_group": "Pmmn", "property": "doping limits", "method": {"name": "r²SCAN+rVV10 supercells of the charged native defects, at one k-point, corrected for their size, and set against HSE06's band edges, with the energies of some that come near setting a limit from a larger supercell of 224 atoms", "program": "VASP 6.6.1, with our DFT code for the band edges and the permittivity, and pydefect 0.10.1 for the correction", "known_error": "Where two crystals' limits differed by 0.75 eV or more, the one with the lower value had reached the higher measured carrier density in 26 of 26 p-type pairs, mostly against three oxides, and 36 of 47 n-type ones, and in wide gaps the limits can be too hopeful by 0.7 eV or more."}, "notes": ["The limits are from vacancies of V and O; interstitial V and O; the antisites O on V and V on O. Net charges are in brackets, with any spin. With its electrons paired, each is taken at its usual charges, or, if it has none, at growing charges of both signs, up to one that is too great for it, and beyond 4 only as far as its ions' full charges lead. Unpaired electrons are tried where one of those states has a level for them. A listed state needn't be the defect's stable one anywhere in the gap, and at a high charge may include carriers that the host traps beside it. The supercell has 112 atoms, and its images lie 11.0 Å apart. There, at one mean-value k-point, away from Γ, VASP relaxed 65 defect structures with PBEsol, and then, with r²SCAN+rVV10, each defect's best at each charge that it held. A relaxation stops, often at its first step in the second functional, once it is predicted to gain under 4 meV more in the first or 8 meV in the second, and that gain is counted. One that runs out of steps may have up to 50 meV left. The size correction (after Kumagai and Oba) uses a static permittivity of 5 to 27 by axis.", "A limit is the Fermi level at which the first of these native defects costs nothing, and says nothing of whether a dopant dissolves or is shallow.", "The remaining notes are on the crystal's structure and ground state.", "A real form can lie above another if it is made at high pressure or temperature. DFT can also misrank two forms, as r²SCAN puts rutile above anatase, and hcp Co above bcc.", "In our tests on thirteen oxides of pentavalent V, the gap in r²SCAN was from 13% narrower than the measured one to 30% wider, and more often wider."], "caution": "The crystal's structure or ground state is in some doubt; see the notes after the results.", "values": {"host_band_gap_eV": 3.26, "p_type_limit_above_valence_band_eV": 1.91, "n_type_limit_below_conduction_band_eV": -0.38, "growth_for_these_limits": "the best for each doping"}, "structure": {"origin_choice": 2, "cell": {"a": 3.535, "b": 11.564, "c": 4.222}, "sites": [["V", "4e", 0.25, 0.1018, 0.1118], ["O", "2a", 0.25, 0.25, 1.0064], ["O", "4e", 0.25, 0.1032, 0.4852], ["O", "4e", 0.25, 0.5687, 0.9962]], "relaxed_in": "r²SCAN+rVV10", "starting_structure": "a calculated one from the Materials Project"}, "ground_state": {"method": "r²SCAN+rVV10", "program": "our DFT code", "energy_above_hull_meV_per_atom": 13, "magnetic_order": "none"}, "notes_on_the_results": {"notes": ["Aligned by the mean electrostatic potential, HSE06's valence-band top lies 0.66 eV below r²SCAN+rVV10's, and its conduction-band bottom 0.59 eV above r²SCAN+rVV10's, whose gap is 2.01 eV with the supercell's settings. HSE06 can make a gap this wide too narrow, and both limits too hopeful. In our tests the limits were up to 0.7 eV too hopeful in main-group oxides and nitrides, and the gaps fell shortest in salts, while those of titanates and a tantalate were about right. The chemical potentials are bounded by the crystal's competing phases, calculated in our DFT code with r²SCAN+rVV10 at 0 K, and by O₂ at 1000 K and 1 bar, with free energies from CODATA and the NIST-JANAF tables. Any lower form of its own formula is ignored.", "With r²SCAN+rVV10, VASP also relaxed the defects that come within 0.2 eV of setting a limit in a larger supercell, of 224 atoms whose images lie 14.3 Å apart, and corrected them likewise. That changed their energies by +0.14 eV for the O vacancy (2+), +0.62 eV for interstitial V (5+), +0.48 eV for interstitial V (4+, spin 1/2) and +0.17 eV for interstitial O (2−). The results include those changes, while the structures and the other defects' energies are the first cell's. The first cell alone gave a p-type limit of 1.98 eV and an n-type limit of −0.29 eV. In our tests, doubling the cell once more moved such defects' pinning levels by 0.03 eV on average, either way, and by 0.16 at most.", "p-type limit: 1.91 eV, counted from the valence-band top into the gap. With the Fermi level there, the O vacancy (2+) costs nothing. This is in the growth that favours p-type doping most, with chemical potentials, counted from the elements at 0 K, of −5.98 eV for V and −1.10 eV for O, in equilibrium with solid V₃O₇ from the Materials Project.", "In that growth, with the Fermi level at the valence-band top, the formation energies, in the order in which the donors would pin it, are −3.82 eV for the O vacancy (2+), −11.88 eV for V on O (7+), −6.38 eV for interstitial V (4+, spin 1/2), −7.96 eV for interstitial V (5+), −6.29 eV for V on O (5+, spin 1), −7.44 eV for V on O (6+, spin 1/2), −4.48 eV for V on O (4+, spin 1/2), −1.96 eV for V on O (3+, spin 1) and 1.12 eV for V on O (2+, spin 3/2). Around the O vacancy (2+), one V atom nearby moves 1.0 Å away from the site, and then has 5 O at 1.71 to 1.99 Å.", "n-type limit: −0.38 eV, counted from the conduction-band bottom into the gap, and so inside the band. Only with the Fermi level there would interstitial O (2−) cost nothing. In a gap this wide, the error in that edge leaves it open whether n-type doping is hindered. This is in the same growth.", "In that growth, with the Fermi level at the conduction-band bottom, the formation energies, in the order in which the acceptors would pin it, are 0.75 eV for interstitial O (2−), 3.53 eV for the V vacancy (5−), 4.14 eV for O on V (3−), 3.96 eV for O on V (2−, spin 1/2), 2.28 eV for interstitial O (−, spin 1/2) and 5.69 eV for O on V (−). Where a defect costs more at a greater charge, by these energies it never takes that charge with the Fermi level in the gap. Interstitial O (2−) has 1 V at 1.61 Å, and one V atom has moved 1.1 Å towards it.", "O on V (+) is left out, since it doesn't hold that charge here, and takes electrons from the valence band or from distant atoms. V on O (+), the V vacancy (4−), O on V (5−), O on V (4−) and V on O (−) are left out, since each doesn't hold that charge here, and gives electrons to the conduction band or to distant atoms. Whether a defect holds a charge was tested only in PBEsol or r²SCAN, so a state that is left out might be held with the Fermi level between r²SCAN's band edge and HSE06's. The n-type limit lies beyond r²SCAN's own band edge, so such a state could pin the Fermi level sooner. A hole or an electron in a wide orbital that is made of a band's own states is taken to move with that band's edge from r²SCAN to HSE06. The formation energies above include that change, which is 0.59 eV for V on O (2+, spin 3/2).", "The remaining notes are on the crystal's structure and ground state.", "The crystal's relaxation moved far from the starting structure.", "The crystal lies 13 meV per atom above another structure of this formula, one from our own calculations in space group P4/n."]}, "run_times": {"this_property": ["Our DFT code, r²SCAN single point, 2 runs (14 atoms): 8 s (48 k-points) and 14 s (224 k-points) on 4 vCPUs (AMD EPYC).", "Our DFT code, r²SCAN single point with band energies (14 atoms, 48 k-points, bands at 97 k-points): 6 s on 16 vCPUs (AMD EPYC).", "Our DFT code, r²SCAN single point with band energies, 3 runs (14 atoms): from 8 s (48 k-points, bands at 8 k-points) to 13 s (120 k-points, bands at 4 k-points) on 4 vCPUs (AMD EPYC), summing to 31 s.", "Our DFT code, HSE06 single point with band energies (14 atoms, 64 k-points, bands at 3 k-points): 50 s on 16 vCPUs (AMD EPYC).", "Our DFT code, r²SCAN DFPT Γ-point phonons, permittivity and Born charges with their ground state (14 atoms, 100 k-points, further k-points of its own for the field's response): 26 s on 16 vCPUs (AMD EPYC).", "pydefect, finite-size charge corrections, 86 runs: 2 to 5 s each on 4 vCPUs, summing to 4.5 min.", "Its runs, timed or not, include those on the perfect crystal, and any on an element, but not those behind its hull of competing phases."]}}